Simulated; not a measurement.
{"formula": "K2Ca2NpO6", "space_group": "C2/m", "property": "relaxed structure and formation energy", "method": {"name": "r²SCAN", "program": "dft", "known_error": "On compounds of Pa to Cm in our tests, with or without rVV10, it missed over 50 measured formation enthalpies by 0.07 to 0.08 eV per atom and 147 volumes by 2.2% on average."}, "notes": ["A learned potential took the relaxation's first steps, and DFT finished it. No distortion of lower symmetry was looked for, except any that an order of spins or orbitals brings, so the crystal may be unstable against one.", "The values with spin–orbit coupling rest on a further run, with no atom moved and the spins started along c. All the others leave it out. With Pa to Cm we haven't tested the coupling's effect on the formation energy against measurement, and it can differ much between functionals and between programs.", "The hull is built from a list of measured and predicted phases of these elements, in the same method. Most of those were relaxed by a learned potential and then loosely by DFT, which in a few left the potential's cell as it was.", "In our tests the cohesive energies of Th to Cm missed by up to 1 eV per atom.", "A label such as O1 counts that element's sites, in the structure's order.", "The formation energy is relative to bcc K, fcc Ca, α-Np and O₂ molecules.", "Our list of phases has no other structure of this formula, so none was compared.", "A partly filled 5f shell has several states in r²SCAN, and a calculation can end in one that is up to 0.1 eV per atom above the lowest, with another gap and another ranking of the magnetic orders.", "The moments on neptunium are the spins alone, without the orbital moment, which opposes the spin and is usually as large or larger. The real moments on neptunium, and their order, may be quite different, or they may vanish.", "Neptunium has no stable isotope, so this crystal is radioactive.", "With spin–orbit coupling a gap in r²SCAN is usually too narrow, so it needn't be nearer the real one than the gap without.", "r²SCAN can choose the wrong magnetic order, or give one to a crystal that really has none."], "caution": "Some of these results are doubtful; see the notes after them.", "structure": {"cell": {"a": 5.995, "b": 10.15, "c": 6.559, "beta": 108.5}, "sites": [["K", "4g", 0, 0.1747, 0], ["Ca", "4h", 0, 0.3362, 0.5], ["Np", "2c", 0, 0, 0.5], ["O", "4i", 0.2282, 0, 0.3213], ["O", "8j", 0.2061, 0.1524, 0.6773]], "relaxed_in": "r²SCAN", "before_relaxation": {"source": "a calculated one from the Alexandria database", "space_group": "C2/m", "cell": {"a": 6.05, "b": 10.234, "c": 6.64, "beta": 108.38}, "sites": [["K", "4g", 0, 0.1732, 0], ["Ca", "4h", 0, 0.336, 0.5], ["Np", "2c", 0, 0, 0.5], ["O", "4i", 0.2287, 0, 0.3224], ["O", "8j", 0.2051, 0.152, 0.6766]]}}, "values": {"formation_energy_eV_per_atom": -2.882, "energy_above_hull_meV_per_atom": 20, "cohesive_energy_eV_per_atom": 5.36, "band_gap_eV": 2.24, "gap_is_direct": true, "least_direct_gap_eV": 2.24, "density_g_per_cm3": 4.31, "volume_Å3_per_atom": 17.2, "magnetic_order": "ferromagnetic", "kind_of_order_is_decided_in_this_method": false, "net_moment_μB_per_formula_unit": 1.0, "formation_energy_with_spin_orbit_eV_per_atom": -2.909, "band_gap_with_spin_orbit_eV": 1.91, "dimensions_of_bonding": 3, "is_polar": false, "nearest_neighbours_Å": {"Np–O": 2.07, "Ca–O": 2.33, "K–O": 2.76}, "neighbours": {"K": "6 O (2 at 2.76, 2 at 2.78 and 2 at 2.88 Å)", "Ca": "6 O (2 at 2.33, 2 at 2.36 and 2 at 2.40 Å) [CaO₆ octahedron, angles 73 to 103°]", "Np": "6 O (2 at 2.07 and 4 at 2.09 Å) [NpO₆ octahedron, angles 84 to 96°]", "O1": "1 Np at 2.07 Å, 2 Ca at 2.36 Å and 2 K at 2.76 Å", "O2": "1 Np at 2.09 Å, 2 Ca at 2.33 and 2.40 Å and 2 K at 2.78 and 2.88 Å"}, "shortest_distances_of_other_pairs_Å": {"Ca–Ca": 3.32, "K–K": 3.37, "Ca–Np": 3.41, "K–Ca": 3.67, "K–Np": 3.73}, "lowest_mixture_of_other_formulas": [{"formula": "K2NpO4", "space_group": "I4/mmm", "share_of_atoms": 0.636, "formation_energy_eV_per_atom": -2.722, "structure_is_from": "the Materials Project"}, {"formula": "CaO", "space_group": "Fm-3m", "share_of_atoms": 0.364, "formation_energy_eV_per_atom": -3.219, "structure_is_from": "the Materials Project"}], "energy_above_that_mixture_meV_per_atom": 20}, "notes_on_the_results": {"notes": ["The lowest orders that were compared lie within 1 meV per magnetic atom of each other, so in this method the crystal would order only below about 10 K, if at all, unless other pairs of spins couple more strongly.", "Through its 6 O, Ca shares edges with 3 Ca and 3 Np. Through its 6 O, Np shares edges with 6 Ca. That count leaves out K.", "The magnetic order is undecided, since the lowest states are too close to rank with confidence.", "The band gap is direct, at Γ. Both edges of the gap belong to the majority spin. The valence bands are as high at the zone-boundary point k = (0, 1, 0), to within 0.01 eV. r²SCAN puts the filled 5f levels of neptunium too high and the empty ones too low, so the real gap may be much wider than r²SCAN's, as it was by 1.5 to 2 eV in our tests of three dioxides. Here k is in the reciprocal axes of the conventional cell."]}, "run_times": {"relaxation_and_ground_state": ["The learned potential PET-OMat, first guess at the structure, which DFT may not use (11 atoms): 9 s on 4 vCPUs (AMD EPYC).", "r²SCAN single point, 10 runs: from 12 s (11 atoms, 32 k-points, light settings) to 38 s (22 atoms, 21 k-points, spin-polarised, light settings) on 4 vCPUs (Intel Xeon), summing to 3.6 min.", "r²SCAN single point, 11 runs (spin-polarised): from 13 s (22 atoms, 21 k-points, light settings) to 49 s (22 atoms, 120 k-points) on 16 vCPUs, summing to 4.3 min.", "r²SCAN relaxation (11 atoms, 48 k-points, spin-polarised, 6 steps): 26 s on 16 vCPUs (Intel Xeon).", "r²SCAN single point with band energies, 2 runs (11 atoms, 240 k-points, spin-polarised): 14 s (bands at 37 k-points) and 51 s (bands at 119 k-points) on 16 vCPUs.", "r²SCAN single point with band energies (11 atoms, 32 k-points, bands at 15 k-points, spin-polarised): 24 s on 4 vCPUs (Intel Xeon).", "r²SCAN+SOC single point with band energies, 2 runs (11 atoms, 32 k-points): 38 s (bands at 15 k-points) and 2.8 min (with a search for the band edges over many further k-points) on 16 vCPUs (Intel Xeon).", "Together these used 2.7 vCPU-hours."]}}